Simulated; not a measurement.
{"formula": "C18H12Br2N2Pd", "space_group": "P-1", "property": "orbital make-up of the electronic states", "method": {"name": "r²SCAN+rVV10, with Löwdin's projections of the states", "program": "our DFT code", "known_error": "In our tests on 61 crystals, our DFT code and VASP agreed within 0.05 eV on a centre and 1 point on a share nine times in ten, but another choice of orbitals often changes a share by 10 to 60% of itself, and typically moves a centre by 0.1 eV, or by 0.3 for an early metal's d and 0.7 for a metal's p."}, "notes": ["Our DFT code projects the states on free atoms' orbitals, made orthogonal by Löwdin's method, and our own script averages over energy, so counts and shares are approximate.", "A shell's centre is the mean energy of the middle 80% of its filled states, over all its element's atoms, and its marks are the means around their 10% and 90% points. Its count includes its share of the bonds, so a formally empty shell has one too.", "What a shell has below the lowest energy that is counted, as in the 2s bands of N, O and F, is left out, so its count can be short.", "Energies are from the valence-band top, and states are counted down to −12 eV. A shell may have gaps between its marks, so its centre is a mean and needn't be a level. Weight in a distant band can pull a mark far out, and the centre too.", "The shares of the highest filled and the lowest empty state are means over any states that are degenerate with them. Those within 0.3 eV can differ, since a flatter band nearby can outweigh that state.", "The rest of the states lies in shells that aren't named, such as most elements' outer s, or in no orbital, as between the atoms. Most metals' empty p shells aren't projected on, so their neighbours' counts and shares take in part of that weight.", "These states are calculated without spin–orbit coupling, which would split Br 4p."], "caution": "The crystal's structure or ground state is in some doubt; see the notes after the results.", "structure": {"cell": {"a": 8.892, "b": 8.805, "c": 11.08, "alpha": 73.95, "beta": 70.02, "gamma": 88.13}, "sites": [["N", "2i", 0.0528, 0.2343, 0.2791], ["N", "2i", 0.093, 0.711, 0.489], ["H", "2i", 0.0242, 0.6136, 0.9279], ["H", "2i", 0.0449, 0.1354, 0.8163], ["H", "2i", 0.1367, 0.4114, 0.8349], ["H", "2i", 0.1929, 0.0775, 0.6038], ["H", "2i", 0.1626, 0.7111, 0.0607], ["H", "2i", 0.313, 0.0499, 0.4243], ["H", "2i", 0.3118, 0.4989, 0.4665], ["H", "2i", 0.3721, 0.5217, 0.0602], ["H", "2i", 0.386, 0.2708, 0.7769], ["H", "2i", 0.4423, 0.4108, 0.2662], ["H", "2i", 0.4511, 0.0269, 0.199], ["H", "2i", 0.4848, 0.1217, 0.9561], ["Pd", "2i", 0.1855, 0.7354, 0.6299], ["C", "2i", 0.0098, 0.1833, 0.7293], ["C", "2i", 0.0357, 0.2028, 0.5033], ["C", "2i", 0.0907, 0.149, 0.6116], ["C", "2i", 0.0852, 0.3269, 0.0456], ["C", "2i", 0.1183, 0.1744, 0.3736], ["C", "2i", 0.1165, 0.7149, 0.2639], ["C", "2i", 0.1368, 0.2388, 0.1494], ["C", "2i", 0.1632, 0.6583, 0.379], ["C", "2i", 0.1746, 0.3386, 0.9145], ["C", "2i", 0.1958, 0.665, 0.1489], ["C", "2i", 0.2623, 0.098, 0.3468], ["C", "2i", 0.2801, 0.5462, 0.378], ["C", "2i", 0.284, 0.1633, 0.1161], ["C", "2i", 0.3124, 0.5592, 0.1493], ["C", "2i", 0.3171, 0.26, 0.881], ["C", "2i", 0.341, 0.0872, 0.22], ["C", "2i", 0.3525, 0.4973, 0.2652], ["C", "2i", 0.3706, 0.1748, 0.9805], ["Br", "2i", 0.2809, 0.8154, 0.7857], ["Br", "2i", 0.4663, 0.7526, 0.4888]], "relaxed_in": "r²SCAN+rVV10", "starting_structure": "a measured one from the Crystallography Open Database"}, "values": {"filled_shells": {"N 2p": {"electrons_per_atom": 3.5, "centre_eV": -5.37, "lower_mark_eV": -10.0, "upper_mark_eV": -1.6}, "H 1s": {"electrons_per_atom": 0.7, "centre_eV": -5.98, "lower_mark_eV": -9.9, "upper_mark_eV": -3.4}, "Pd 4d": {"electrons_per_atom": 8.8, "centre_eV": -1.72, "lower_mark_eV": -4.5, "upper_mark_eV": -0.3}, "C 2p": {"electrons_per_atom": 2.8, "centre_eV": -5.1, "lower_mark_eV": -9.7, "upper_mark_eV": -1.3}, "Br 4p": {"electrons_per_atom": 5.5, "centre_eV": -1.22, "lower_mark_eV": -3.0, "upper_mark_eV": -0.1}}, "shares_within_0.3_eV_of_the_valence_band_top_percent": {"Br 4p": 59, "C 2p": 19, "Pd 4d": 18, "N 2p": 3, "the rest": 1}, "shares_within_0.3_eV_of_the_conduction_band_bottom_percent": {"C 2p": 65, "N 2p": 25, "Pd 4d": 4, "Br 4p": 3, "the rest": 3}, "shares_of_the_highest_filled_state_percent": {"Br 4p": 56, "Pd 4d": 24, "C 2p": 18, "N 2p": 1, "the rest": 1}, "shares_of_the_lowest_empty_state_percent": {"C 2p": 64, "N 2p": 27, "Pd 4d": 4, "Br 4p": 2, "the rest": 3}}, "ground_state": {"method": "r²SCAN+rVV10", "program": "our DFT code", "energy_above_hull_meV_per_atom": 223, "magnetic_order": "none"}, "notes_on_the_results": {"notes": ["The remaining notes are on the crystal's structure and ground state.", "In our tests on crystals of molecules, so narrow a gap in r²SCAN+rVV10 was typically 25 to 40% narrower than HSE06's."]}, "run_times": {"this_property": ["Our DFT code, r²SCAN+rVV10 single point with density of states (70 atoms, 3×3×3 k-mesh, 294-point k-mesh for the density of states): 5.8 min on 16 vCPUs (Intel Xeon)."]}}